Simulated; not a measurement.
{"formula": "BaDy2CuO5", "space_group": "Pnma", "property": "relaxed structure and ground state", "method": {"name": "B3LYP", "program": "our DFT code", "in_general": "The crystal is relaxed with density functional theory in our DFT code, a plane-wave PAW code, using B3LYP, a hybrid functional that was fitted to molecules, with a fifth of exact exchange, with spin. DFT starts from a learned potential's guess (PET-MAD or PET-OMat) where that lies near the starting structure, and from the starting structure too where the guess goes far. A few collinear magnetic orders are tried wherever a moment survives, and the relaxation keeps the starting symmetry unless such an order lowers it. All this is at 0 K, for perfectly ordered crystals, without zero-point energy, spin–orbit coupling, a Hubbard U or long-range dispersion forces. Here r²SCAN relaxes each crystal first and searches its magnetic orders. B3LYP then relaxes it again on a coarser k-mesh, and its energy is corrected to the usual mesh by the change that r²SCAN shows between the two. In HSE06, where we tested it, that leaves an error of about 2 meV per atom in an insulator, and up to 20 in a metal. Where both functionals give a crystal no moments and a gap of over 0.15 eV, and r²SCAN shows that the coarser mesh displaces its structure, that is corrected in the same way.", "caveats": ["Holding 4f in the core can leave false steps in formation energy against La and Lu, which keep it in the valence. We haven't measured them in B3LYP. A frozen 4f shell overstates the lanthanides' contraction. In our r²SCAN tests against measured cells, insulators' volumes were typically 2% too large with Pr or Nd and 1 to 2% too small with Dy to Tm, against 0.5% too large with Y, La or Lu.", "Our PAW files hold the 4f electrons of Dy in the core, as those of a trivalent ion, so its 4f moments and levels are left out unless a method treats that shell by name."]}, "notes": ["Dy is calculated as trivalent, with its 4f electrons held in the core, so their moment and levels are left out. Its PAW file is pslibrary's, regenerated by Quantum ESPRESSO 7.5's atomic code with an added f projector that was set by agreement with VASP.", "Holding 4f in the core can leave false steps in formation energy against La and Lu, which keep it in the valence. We haven't measured them in B3LYP. A frozen 4f shell overstates the lanthanides' contraction. In our r²SCAN tests against measured cells, insulators' volumes were typically 2% too large with Pr or Nd and 1 to 2% too small with Dy to Tm, against 0.5% too large with Y, La or Lu."], "values": {"volume_Å3_per_atom": 14.14, "density_g_per_cm3": 7.91, "formation_energy_eV_per_atom": -2.971, "band_gap_eV": 3.66, "least_direct_gap_eV": 3.66, "magnetic_order_without_4f_moments": "antiferromagnetic", "net_spin_moment_without_4f_moments_μB_per_formula_unit": 0.0, "largest_atomic_spin_moment_without_4f_moments_μB": 0.67}, "structure": {"cell": {"a": 12.261, "b": 5.707, "c": 7.273}, "sites": [["Ba", "4c", 0.0952, 0.25, 0.0681], ["Dy", "4c", 0.2133, 0.25, 0.6127], ["Dy", "4c", 0.4268, 0.25, 0.8951], ["Cu", "4c", 0.3393, 0.25, 0.2811], ["O", "4c", 0.4016, 0.25, 0.5832], ["O", "8d", 0.0695, 0.5069, 0.6596], ["O", "8d", 0.2286, 0.0049, 0.3536]], "relaxed_in": "B3LYP", "starting_structure": "a measured one from the Crystallography Open Database", "before_relaxation": {"space_group": "Pnma", "cell": {"a": 12.248, "b": 5.66, "c": 7.173}, "sites": [["Ba", "4c", 0.0955, 0.25, 0.0704], ["Dy", "4c", 0.2111, 0.25, 0.6158], ["Dy", "4c", 0.4259, 0.25, 0.8961], ["Cu", "4c", 0.3406, 0.25, 0.285], ["O", "4c", 0.4005, 0.25, 0.5683], ["O", "8d", 0.0643, 0.5044, 0.6628], ["O", "8d", 0.2338, 0.0038, 0.3352]]}}, "measured": ["Measured at an unlisted temperature: a = 12.248 Å, b = 5.660 Å and c = 7.173 Å (Kan et al., Journal of the European Ceramic Society 21, 2593, 2001; COD 1526528). The relaxed volume is 2.3% larger. In the measured cell, the relaxed fractional coordinates put every atom within 0.15 Å of its measured place."], "notes_on_the_results": {"notes": ["Relaxed BaDy₂CuO₅: space group Pnma, 36 atoms in the primitive cell, 14.14 Å³ per atom, 7.91 g/cm³", "Neighbours: Ba has 11 O at 2.62 to 3.33 Å and 2 Cu at 3.32 and 3.37 Å. Dy1 has 7 O (3 at 2.32, 2 at 2.35 and 2 at 2.39 Å). Dy2 has 7 O at 2.29 to 2.42 Å and 1 Cu at 3.01 Å. Cu has 5 O (2 at 1.99, 2 at 2.02 and 1 at 2.33 Å) and 2 Dy at 2.86 and 3.01 Å [CuO₅ square pyramid]. O1 has 2 Dy at 2.29 and 2.32 Å, 1 Cu at 2.33 Å and 3 Ba (1 at 2.62 and 2 at 2.86 Å). O2 and O3 have 1 Cu at 1.99 to 2.02 Å, 3 Dy at 2.32 to 2.42 Å and 2 Ba at 2.99 to 3.33 Å. The shortest Dy–Dy distance is 3.33 Å, Ba–Dy 3.61 Å and Ba–Ba 3.82 Å.", "DFT ends in this structure both from the starting structure and from a learned potential's guess. Those two relaxations were in r²SCAN, from whose result B3LYP went on.", "Formation energy: −2.971 eV per atom, from bcc Ba (space group Im-3m), hcp Dy (space group P6_3/mmc, with weak antiferromagnetic 5d moments in B3LYP), fcc Cu (space group Fm-3m) and O₂ molecules.", "Magnetism: antiferromagnetic, with no net moment. Spins are opposed in half of the Cu–Cu pairs at 5.11 Å and in all at 5.71 Å. The spins form alternating (011) layers, 4.5 Å apart. The moments within atomic spheres, whose radii are about 0.4 of each atom's shortest bond and so grow with it, are Cu ±0.67, O2 ±0.08, O3 ±0.08 μB. Dy's 4f moment is left out, since its 4f electrons are held in the core. r²SCAN searched the magnetic orders from 14 collinear starts, and its best with opposed spins was then relaxed in B3LYP, as were parallel spins. In B3LYP it lies 8.7 meV per Cu below them. The hybrid's coarser k-mesh shifts r²SCAN's own difference between the two by 8 meV per Cu, and may shift the hybrid's by much of that. So that difference isn't given as the energy between orders. In r²SCAN itself, the best order with opposed spins lies 10.3 meV per Cu below parallel spins.", "r²SCAN had relaxed the crystal to 13.62 Å³ per atom.", "Band gap (B3LYP): 3.66 eV, direct. That is in the zone of the magnetic cell, which is twice as large as the crystal's primitive cell and folds its bands. On this structure r²SCAN's gap is 1.58 eV, and direct."]}, "run_times": {"this_calculation": ["The learned potential PET-OMat, first guess at the structure, which DFT may not use (36 atoms): 8 s on 4 vCPUs (Intel Xeon).", "Our DFT code, r²SCAN single point, 20 runs (spin-polarised): from 13 s (36 atoms, 18 k-points, light settings) to 2.4 min (72 atoms, 48 k-points) on 16 vCPUs, summing to 13 min.", "Our DFT code, r²SCAN single point, 7 runs (36 atoms): from 15 s (18 k-points, light settings) to 40 s (18 k-points, spin-polarised, light settings) on 4 vCPUs (AMD EPYC), summing to 3.1 min.", "Our DFT code, r²SCAN relaxation, 2 runs (36 atoms, spin-polarised, 5 steps): 28 s (24 k-points) and 67 s (40 k-points) on 16 vCPUs.", "Our DFT code, B3LYP single point, 2 runs (72 atoms, 3 k-points, spin-polarised): 5.2 to 14 min each on 32 vCPUs (AMD EPYC).", "Our DFT code, B3LYP single point, 2 runs (36 atoms, 6 k-points, spin-polarised): 3.6 min each on 16 vCPUs (AMD EPYC).", "Our DFT code, PBEsol+U single point, 2 runs (72 atoms, 4 k-points, spin-polarised): 28 to 37 s each on 16 vCPUs.", "Our DFT code, PBEsol+U single point, 2 runs (36 atoms, 6 k-points, spin-polarised): 22 to 24 s each on 4 vCPUs (AMD EPYC).", "Our DFT code, PBEsol+U search for the lowest filling of the orbitals, 2 runs (spin-polarised, light settings): 18 s (36 atoms, 6 k-points) and 48 s (72 atoms, 4 k-points) on 4 vCPUs (AMD EPYC).", "Our DFT code, B3LYP relaxation (72 atoms, 3 k-points, spin-polarised, 8 steps): 26 min on 32 vCPUs (AMD EPYC).", "Our DFT code, B3LYP relaxation (36 atoms, 6 k-points, spin-polarised, 8 steps): 12 min on 16 vCPUs (AMD EPYC).", "Our DFT code, r²SCAN single point with band energies, 3 runs (72 atoms, 48 k-points, spin-polarised): from 66 s (bands at 10 k-points) to 2.8 min (bands at 56 k-points) on 16 vCPUs (AMD EPYC), summing to 5.9 min.", "Our DFT code, B3LYP single point with band energies (72 atoms, 4 k-points, bands at 3 k-points, spin-polarised): 27 min on 32 vCPUs (Intel Xeon).", "Together these used 50 vCPU-hours."]}}